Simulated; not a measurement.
{"formula": "RbAuC2", "space_group": "P4/mmm", "property": "elastic stiffness", "method": {"name": "r²SCAN, from the stresses under strains of about 1% with the atoms relaxed, at 0 K", "program": "dft", "known_error": "In our tests of r²SCAN on semiconductors and insulators without moments, the bulk modulus was typically 6% from the measured one (167 crystals), and the shear modulus 4%, mostly too high (57)."}, "notes": ["The constants are the independent ones, in Voigt's notation, with x along a and y in the plane of a and b.", "The first three moduli are a polycrystal's, as Hill's means of Reuss's and Voigt's bounds, and they give the sound speeds and the Debye temperature. The hydrostatic bulk modulus is a single crystal's, in the limit of zero pressure. The minimum conductivity is Cahill's estimate of what vibrations alone would carry in the same solid fully disordered, at high temperature, and isn't the crystal's.", "An elastically stable crystal can still have unstable vibrations.", "The values leave out spin–orbit coupling.", "The remaining notes are on the crystal's structure and ground state.", "In an intermetallic compound, boride, carbide or silicide of a transition metal, the gap in r²SCAN can be too wide as well as too narrow.", "With spin–orbit coupling a gap in r²SCAN is usually too narrow, so it needn't be nearer the real one than the gap without."], "caution": "Some of these results are doubtful; see the notes after them.", "values": {"bulk_modulus_GPa": 36.3, "shear_modulus_GPa": 17.1, "young_modulus_GPa": 44.3, "poisson_ratio": 0.3, "elastically_stable": true, "elastic_constants_GPa": {"C11": 26.3, "C12": 15.3, "C13": 0.5, "C33": 390, "C44": 1.0, "C66": 15.6}, "density_g_per_cm3": 4.86, "hydrostatic_bulk_modulus_GPa": 19.8, "bulk_modulus_bounds_GPa": [19.8, 52.8], "shear_modulus_bounds_GPa": [2.2, 31.9], "universal_anisotropy_index": 68, "bulk_over_shear_modulus": 2.12, "young_moduli_along_x_y_z_GPa": [17.4, 17.4, 390], "linear_compressibilities_along_x_y_z_per_TPa": [24.0, 24.0, 2.5], "longitudinal_sound_speed_km_per_s": 3.49, "transverse_sound_speed_km_per_s": 1.88, "mean_sound_speed_km_per_s": 2.09, "debye_temperature_K": 210, "minimum_lattice_thermal_conductivity_W_per_m_K": 0.46}, "structure": {"cell": {"a": 4.493, "c": 5.191}, "sites": [["Rb", "1a", 0, 0, 0], ["Au", "1d", 0.5, 0.5, 0.5], ["C", "2h", 0.5, 0.5, 0.1194]], "relaxed_in": "r²SCAN", "starting_structure": "a calculated one from the Materials Project"}, "ground_state": {"method": "r²SCAN", "program": "dft", "energy_above_hull_meV_per_atom": 309, "magnetic_order": "none"}, "notes_on_the_results": {"notes": ["The crystal is so anisotropic that its polycrystal's moduli are only a rough guide.", "Its softest strain costs so little that a small error could make it unstable, so the shear modulus, and all that follows from that, is rough."]}, "run_times": {"this_property": ["r²SCAN relaxation in a fixed cell for the elastic constants, 4 runs (4 atoms, 192 k-points, 4 steps): 18 to 23 s each on 4 vCPUs (Intel Xeon), summing to 79 s."]}}